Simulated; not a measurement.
{"formula": "Pu2O(AsO4)2", "space_group": "C222_1", "property": "magnetic ordering temperature, exchange couplings and magnons", "method": {"name": "r²SCAN+U (U = 1 eV on Pu) fit to collinear orders' energies, with a classical Monte Carlo", "program": "The DFT code and UppASD 6.0.2", "known_error": "Our tests had too few crystals with such spins to give its error."}, "notes": ["These values belong to the calculated collinear order, which may well not be the real one, and another order would have others.", "The couplings are from the energies of collinear orders, with the relaxed crystal held. 17 runs were made, in cells of up to 52 atoms. The k-meshes have 12 to 24 points.", "The Curie–Weiss temperature is much rougher than an ordering temperature, and can have the wrong sign where couplings compete.", "With the same couplings, quantum spins S would have mean-field and Curie–Weiss temperatures (S + 1)/S times as large as these classical ones.", "With a U the couplings and magnons may still be too strong. Classical spins order too low, which can hide that in the temperature.", "The remaining notes are on the crystal's structure and ground state.", "An order of f orbitals can distort a crystal far more here than it really does.", "r²SCAN+U can choose the wrong magnetic order, or give one to a crystal that really has none."], "caution": "The crystal's structure or ground state is in some doubt; see the notes after the results.", "values": {"curie_temperature_K": null}, "structure": {"cell": {"a": 7.127, "b": 9.325, "c": 12.853}, "sites": [["Pu", "8c", 0.237, 0.2026, 0.0645], ["As", "8c", 0.2317, 0.4008, 0.8559], ["O", "4a", 0.2596, 0, 0], ["O", "8c", 0.0633, 0.2977, 0.9138], ["O", "8c", 0.086, 0.1647, 0.4272], ["O", "8c", 0.1952, 0.4247, 0.1246], ["O", "8c", 0.2445, 0.13, 0.2292]], "relaxed_in": "r²SCAN+U (U = 1 eV on Pu)", "starting_structure": "a guess, made by putting other elements into another crystal's structure, and relaxing or resizing it with learned potentials"}, "ground_state": {"method": "r²SCAN+U", "program": "dft", "energy_above_hull_meV_per_atom": 0, "magnetic_order": "ferromagnetic", "kind_of_order_is_decided_in_this_method": false}, "notes_on_the_results": {"notes": ["Because of the f moments of Pu, none of the figures below is given as a value.", "They are fitted to E = −Σ J e·e over pairs of unit vectors, so a positive J favours parallel spins. There are 11 couplings, out to 8.2 Å, which take in those of longer bonds. Of the couplings, 2 are too small to tell from none, and taken as none. The fit misses the energies by 0.02 meV per spin, where those energies span 11 meV per spin. The spins are Pu 4.0 μB, by the orders' net moments. Spin–orbit coupling is left out, and the functional describes the f moments of Pu badly, so what follows may be far from the truth.", "The chief couplings in meV, each with the first atom's number of such neighbours: Pu–Pu +0.12 (2 at 4.03 Å), +9.9 (1 at 4.13 Å), +0.03 (1 at 5.79 Å), +0.05 (1 at 5.84 Å), +0.13 (2 at 5.87 Å), +0.08 (1 at 6.07 Å), −0.02 (2 at 6.49 Å), +0.30 (2 at 6.67 Å), +0.07 (2 at 7.13 Å).", "All of one atom's couplings add up to: Pu +11.3 meV.", "In the model this order is stable against every small turn, so no spiral, canting or other order lies lower.", "In a classical Monte Carlo (UppASD) it orders at 8.2 K, against 44 K in mean field. The Curie–Weiss temperature is +44 K for these classical spins.", "Magnons, by UppASD's linear spin-wave theory without anisotropy: their band is 11 meV wide, and the stiffness D of ħω = Dq² is 5.5 meV Å², the geometric mean of three principal values that run from 3.8 to 6.7. That is an exchange stiffness A of 0.08 pJ/m.", "The remaining notes are on the crystal's structure and ground state.", "The crystal's relaxation began in space group Cmce with 26 atoms in the primitive cell, and didn't keep that symmetry.", "The ground state's moments on plutonium are the spins alone, without the orbital moments that spin–orbit coupling brings. The real moments on plutonium, and their order, may be quite different, or they may vanish.", "The magnetic order is undecided, since the lowest states are too close to rank with confidence."]}, "run_times": {"this_property": ["r²SCAN+U single point, 16 runs (spin-polarised): from 56 s to 6.3 min (both of those: 52 atoms, 12 k-points) on 16 vCPUs, summing to 57 min.", "r²SCAN+U single point (26 atoms, 24 k-points, spin-polarised): 4.8 min on 4 vCPUs (Intel Xeon).", "UppASD, classical Heisenberg Monte Carlo temperature scan with the model's ground state and spin waves (4 spins and 28 couplings per cell, supercells of some thousands of spins): 16 s on 16 vCPUs (Intel Xeon).", "Together these used 16 vCPU-hours."]}}